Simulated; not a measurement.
{"formula": "Sr2TiO3F2", "space_group": "P4/nmm", "property": "point defect", "of": {"defect": "interstitial H"}, "method": {"name": "r²SCAN supercell at one k-point, searched from several starting structures in PBEsol, corrected for its size, and set against HSE06's band edges", "program": "VASP 6.6.1, with our DFT code for the band edges and the permittivity, and pydefect 0.10.1 for the correction"}, "notes": ["Charges from +1 to −1 were calculated, in a supercell of 128 atoms whose images lie 10.7 Å apart. There, at one mean-value k-point, away from Γ, VASP relaxed 13 defect structures with PBEsol, and then, with r²SCAN, the best at each charge that the defect held. A relaxation stops, often at its first step in the second functional, once it is predicted to gain under 4 meV more in the first or 8 meV in the second, and that gain is counted. One that runs out of steps may have up to 50 meV left. The size correction (after Kumagai and Oba) uses a static permittivity of 10 to 22 by axis.", "Only its likeliest places were calculated, so a lower one may have been missed. Only the nearest neighbours are listed, so longer bonds may be left out.", "The remaining notes are on the crystal's structure and ground state.", "The gap in r²SCAN is typically 20 to 30% too narrow, by our tests."], "caution": "Some of these results are doubtful; see the notes after them.", "structure": {"origin_choice": 2, "cell": {"a": 3.778, "c": 15.694}, "sites": [["Sr", "2c", 0.25, 0.25, 0.0967], ["Sr", "2c", 0.25, 0.25, 0.3966], ["Ti", "2c", 0.25, 0.25, 0.7372], ["O", "2c", 0.25, 0.25, 0.8484], ["O", "4f", 0.75, 0.25, 0.2948], ["F", "2a", 0.75, 0.25, 0], ["F", "2c", 0.25, 0.25, 0.5566]], "relaxed_in": "r²SCAN", "starting_structure": "a calculated one from the Materials Cloud three-dimensional crystals database, as copied in the data set Massive Atomic Diversity"}, "values": {"stable_charges": null, "transition_levels": null, "formation_energy_with_fermi_level_at_valence_band_top_eV": null, "formation_energy_with_fermi_level_in_mid_gap_eV": null}, "ground_state": {"method": "r²SCAN", "program": "our DFT code", "energy_above_hull_meV_per_atom": 75, "magnetic_order": "none"}, "notes_on_the_results": {"notes": ["The band edges are HSE06's, by our DFT code, 4.0 eV apart. Aligned by the mean electrostatic potential, HSE06's valence-band top lies 0.73 eV below r²SCAN's, and its conduction-band bottom 0.52 eV above r²SCAN's, whose gap is 2.70 eV with the supercell's settings. Unless it is said below, a deep level stays put while those edges move, so its depth changes by that edge's shift.", "The defect's levels aren't settled, since at a charge of −1 a run didn't finish or didn't settle.", "The study goes on without counting those runs of the defect, so none of the numbers below is settled. As the Fermi level rises through the gap, the defect's charge goes from +1 to 0, then −1. (+1/0) lies 2.98 eV above the valence-band top and 0.98 eV below the conduction-band bottom: its electron traps itself on a single Ti (one with 5 O neighbours). That comes from the closed shell's own orbital, counted from the band edge, which avoids the self-interaction that spreads such a carrier. This level moves with that edge, so HSE06's shift is no part of its depth. (0/−1) isn't settled: it comes out 3.96 eV above the valence-band top and 0.01 eV below the conduction-band bottom, but would move towards the trapped electron's level by as much as that one is too deep. The crossing (+1/−1) doesn't depend on that, and lies 3.47 eV above the valence-band top. A missing state could only deepen the donor level.", "At a charge of +1, it has 1 O at 0.99 Å. At a charge of −1, it has 1 Ti at 1.73 Å and 1 Sr at 2.16 Å. At a charge of 0 the defect has the trapped electron. 84% of its orbital is on one Ti. The Ti's 5 bonds to O, of 1.88 to 1.92 Å, lengthen by between 0.01 and 0.12 Å.", "Formation energy, not settled: 0.80 eV with the Fermi level in mid-gap (−1.18 eV at the valence-band top and 1.80 eV at the conduction-band bottom), under the conditions of growth that favour the defect most, with a chemical potential, counted from the element at 0 K, of −0.71 eV for H, in equilibrium with H₂ gas at 1000 K and 1 bar. Steam and other gaseous compounds are counted only as solids at 0 K, so in a crystal that hydrogen reduces easily the true energy is higher. Where the energy is below zero, the defect would form until it had moved the Fermi level. From H₂ gas at 1000 K and 1 bar, whatever else that would form, H⁺ costs −1.18 eV with the Fermi level at the valence-band top.", "At a charge of 0 the defect can capture a hole from the valence-band top, which frees 2.98 eV. Its luminescence isn't settled, since its levels aren't, so these numbers are only for information. The atoms then move, by 2.2 amu^½ Å in mass-weighted distance, and give 1.06 eV to phonons, so the emission peaks at 1.92 eV. Of that relaxation, 0.34 eV is the correction for the cell's size, mostly for the ions' polarisation beyond it. The motion and its forces are only those within the cell. By the forces that set off that motion, the phonons' mean energy is 83 meV, and so the Huang–Rhys factor is 13. That makes the band 0.70 eV wide at half its height in the cold, and 0.73 eV at 300 K. The two states' parabolas cross 0.87 eV up, which is the classical barrier to capture without light. Any error in HSE06's gap passes into these energies.", "At a charge of −1 at least one starting structure didn't settle, or rearranged the whole cell, and is left out."], "on_the_method": {"known_error": "This sort of defect wasn't checked systematically, but donors' levels deeper than 0.1 eV were 0.4 eV from measured ones on average, and anion vacancies' 0.6 eV; formation energies were 0.5 eV off for Schottky and Frenkel pairs, nearly all in halides, and a like calculation of neutral oxygen vacancies was 0.8 eV off."}}, "run_times": {"this_property": ["Our DFT code, r²SCAN single point (16 atoms, 36 k-points): 7 s on 4 vCPUs (AMD EPYC).", "Our DFT code, HSE06 single point with band energies (16 atoms, 36 k-points, bands at 2 k-points): 45 s on 16 vCPUs (AMD EPYC).", "Our DFT code, r²SCAN single point with band energies (16 atoms, 98 k-points, bands at 4 k-points): 12 s on 4 vCPUs (AMD EPYC).", "Our DFT code, r²SCAN DFPT Γ-point phonons, permittivity and Born charges with their ground state (16 atoms, 36 k-points, further k-points of its own for the field's response): 26 s on 16 vCPUs (AMD EPYC).", "pydefect, finite-size charge corrections, 19 runs: 2 to 4 s each on 4 vCPUs, summing to 59 s.", "Its runs, timed or not, include those on the perfect crystal, and any on an element, but not those behind its hull of competing phases."]}}